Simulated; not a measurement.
{"formula": "NiGa3", "space_group": "Cmcm", "property": "Bader charges", "method": {"name": "r²SCAN, with Bader's analysis of the density", "program": "our DFT code", "known_error": "In our tests on over 100 crystals, our DFT code's and VASP's mean charges of an element differed by 0.01 e in the median, and by about 0.3 e at most, in perchlorates, where our DFT code's match a calculation with all the electrons."}, "notes": ["Sites are numbered by element in the order of the structure's list, and are given only where an element's atoms differ by 0.05 e or more.", "A Bader charge is not an oxidation state: in a salt it's usually smaller, and in an alloy it also counts how the atoms share the space.", "Our own script averages the atoms' charges, and gives any maximum of the density on a bond between two like atoms of a non-metal or metalloid to those atoms.", "Electrons between the atoms, as in an electride, count as an atom's unless the density has a maximum there."], "caution": "The crystal's structure or ground state is in some doubt; see the notes after the results.", "structure": {"cell": {"a": 3.622, "b": 8.513, "c": 7.647}, "sites": [["Ni", "4c", 0, 0.2173, 0.25], ["Ga", "4c", 0, 0.9322, 0.25], ["Ga", "8f", 0, 0.3564, 0.5448]], "relaxed_in": "r²SCAN", "starting_structure": "a calculated one from the Alexandria database"}, "values": {"mean_charges_e": {"Ni": -0.61, "Ga": 0.2}, "charges_of_unlike_sites_e": {"Ga1": 0.33, "Ga2": 0.14}, "mean_basin_volumes_Å3": {"Ni": 13.8, "Ga": 15.0}}, "ground_state": {"method": "r²SCAN", "program": "our DFT code", "energy_above_hull_meV_per_atom": 84, "magnetic_order": "none"}, "notes_on_the_results": {"notes": ["The remaining notes are on the crystal's structure and ground state.", "Another structure of this formula, one built by analogy with a form of NiAl₃, in space group Pnma, lies 14 meV per atom below the crystal."]}, "run_times": {"this_property": ["Our DFT code, r²SCAN single point with Bader charges (8 atoms, 800 k-points): 42 s on 4 vCPUs (AMD EPYC)."]}}